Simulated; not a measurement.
{"formula": "K2PbSnBr6", "space_group": "R3", "property": "electric field gradients and quadrupole couplings", "method": {"name": "r²SCAN+rVV10", "program": "dft", "known_error": "In our tests on 74 crystals, 83 quadrupole couplings of various elements lay typically 10% from the measured ones, and within 25% four times in five, though small ones can be far off."}, "notes": ["The gradients are for atoms at rest. Vzz is the tensor's principal value of largest size. A coupling is the size of eQVzz/h, for the isotope's tabulated quadrupole moment Q (Stone, IAEA, INDC(NDS)-0833, 2021). A site's number counts its element's sites in the structure's order.", "Spin–orbit coupling is left out, which can move the gradients at and beside Pb and Sn. In our tests it moved some heavy elements' by next to nothing, and Bi's in Bi₂Se₃ by over half.", "We haven't compared a gradient at Pb with measurement, so the known error doesn't cover it.", "The remaining notes are on the crystal's structure and ground state.", "Without spin–orbit coupling, the gap in r²SCAN+rVV10 of a halide of Tl or Pb is typically about 10% too narrow.", "With spin–orbit coupling a gap in r²SCAN+rVV10 is usually too narrow, so it needn't be nearer the real one than the gap without."], "structure": {"cell": {"a": 8.012, "c": 19.781}, "sites": [["K", "3a", 0, 0, 0], ["K", "3a", 0, 0, 0.4992], ["Pb", "3a", 0, 0, 0.2146], ["Sn", "3a", 0, 0, 0.7137], ["Br", "9b", 0.065, 0.3518, 0.7884], ["Br", "9b", 0.069, 0.7107, 0.29]], "relaxed_in": "r²SCAN+rVV10", "starting_structure": "a calculated one from the Alexandria database"}, "values": {"sites": {"K1": {"Vzz_1e21_V_per_m2": 0.93, "asymmetry": 0.0, "isotope": "39K", "quadrupole_coupling_size_MHz": 1.35, "highest_NQR_line_MHz": 0.676}, "K2": {"Vzz_1e21_V_per_m2": 0.89, "asymmetry": 0.0, "isotope": "39K", "quadrupole_coupling_size_MHz": 1.3, "highest_NQR_line_MHz": 0.651}, "Pb": {"Vzz_1e21_V_per_m2": 1.11, "asymmetry": 0.0}, "Sn": {"Vzz_1e21_V_per_m2": 0.145, "asymmetry": 0.0}, "Br1": {"Vzz_1e21_V_per_m2": 18.4, "asymmetry": 0.17, "Vzz_axis": "at 18° to its shortest bond (to Pb)", "isotope": "79Br", "quadrupole_coupling_size_MHz": 137, "highest_NQR_line_MHz": 69.0}, "Br2": {"Vzz_1e21_V_per_m2": 19.1, "asymmetry": 0.16, "Vzz_axis": "at 14° to its shortest bond (to Sn)", "isotope": "79Br", "quadrupole_coupling_size_MHz": 142, "highest_NQR_line_MHz": 71.5}}}, "ground_state": {"method": "r²SCAN+rVV10", "program": "dft", "energy_above_hull_meV_per_atom": 41, "magnetic_order": "none"}, "notes_on_the_results": {"notes": ["By Löwdin's projections, Br1's p orbital along the axis of Vzz holds 1.69 electrons, and the two across it 1.92 each on average; Br2's p orbital along the axis of Vzz holds 1.68 electrons, and the two across it 1.92 each on average. These counts move charge from anions to cations, so they compare only between sites with like neighbours, and to about 0.03 electron. In our tests such counts followed large changes of a gradient, but not always those of about 10%."]}, "run_times": {"this_property": ["r²SCAN+rVV10 single point with electric field gradients (10 atoms, 5×5×5 k-mesh): 51 s on 4 vCPUs (Intel Xeon).", "r²SCAN+rVV10 single point (10 atoms, 5×5×5 k-mesh): 51 s on 4 vCPUs (Intel Xeon).", "Together these used 6.8 vCPU-minutes."]}}